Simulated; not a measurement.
{"formula": "ZnS", "space_group": "R3m", "property": "Bader charges", "method": {"name": "r²SCAN, with Bader's analysis of the density", "program": "our DFT code", "known_error": "In our tests on over 100 crystals, our DFT code's and VASP's mean charges of an element differed by 0.01 e in the median, and by about 0.3 e at most, in perchlorates, where our DFT code's match a calculation with all the electrons."}, "notes": ["A Bader charge is not an oxidation state: in a salt it's usually smaller, and in an alloy it also counts how the atoms share the space.", "Our own script averages the atoms' charges, and gives any maximum of the density on a bond between two like atoms of a non-metal or metalloid to those atoms.", "The remaining notes are on the crystal's structure and ground state.", "A crystal with this formula and space group has been made, but this one began from another, predicted structure, and needn't have the same arrangement of atoms.", "The gap in r²SCAN is typically 20 to 30% too narrow, by our tests."], "values": {"mean_charges_e": {"Zn": 0.97, "S": -0.97}, "mean_basin_volumes_Å3": {"Zn": 13.1, "S": 26.1}}, "structure": {"cell": {"a": 3.808, "c": 28.07}, "sites": [["Zn", "3a", 0, 0, 0], ["Zn", "3a", 0, 0, 0.2223], ["Zn", "3a", 0, 0, 0.4446], ["S", "3a", 0, 0, 0.0833], ["S", "3a", 0, 0, 0.3054], ["S", "3a", 0, 0, 0.5278]], "relaxed_in": "r²SCAN", "starting_structure": "a calculated one from the Materials Project"}, "ground_state": {"method": "r²SCAN", "program": "our DFT code", "energy_above_hull_meV_per_atom": 0, "magnetic_order": "none"}, "run_times": {"this_property": ["Our DFT code, r²SCAN single point with Bader charges (6 atoms, 432 k-points): 11 s on 4 vCPUs (Intel Xeon)."]}}